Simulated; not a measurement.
{"formula": "La(BF4)3", "space_group": "P6_3/m", "property": "lattice thermal conductivity", "of": {"temperature_K": 600}, "method": {"name": "the phonons' Boltzmann equation with three-phonon, four-phonon and isotope scattering, and wave-like tunnelling between branches, on forces from r²SCAN", "program": "The DFT code, phono3py 4.13 and FourPhonon 1.3, with our own scripts for the force constants", "known_error": "In our tests near 300 K, some in PBEsol, crystals that were too anharmonic for this method or had imaginary modes came out at 0.3 to 4 times the measured value."}, "notes": ["The crystal is taken as perfectly ordered, and any mixing of its elements on one kind of site, as in a solid solution, would usually lower the conductivity, and greatly if their masses differ widely.", "An element's sites are numbered in the order in which the structure lists them.", "Wavevectors q are in the reciprocal axes of the conventional cell.", "The remaining notes are on the crystal's structure and ground state.", "The gap of a halide in r²SCAN is typically 25 to 35% too narrow, by our tests."], "caution": "Some of these results are doubtful; see the notes after them.", "structure": {"cell": {"a": 9.113, "c": 5.895}, "sites": [["La", "2c", "1/3", "2/3", 0.25], ["B", "6h", 0.3846, 0.0935, 0.25], ["F", "6h", 0.0243, 0.4698, 0.25], ["F", "6h", 0.2161, 0.0152, 0.25], ["F", "12i", 0.1996, 0.7421, 0.5563]], "relaxed_in": "r²SCAN", "starting_structure": "a guess, made by putting other elements into another crystal's structure, and relaxing or resizing it with learned potentials"}, "values": {"conductivity_W_per_m_K": null}, "ground_state": {"method": "r²SCAN", "program": "dft", "energy_above_hull_meV_per_atom": 0, "magnetic_order": "none"}, "notes_on_the_results": {"notes": ["The conductivity isn't settled, since the calculation gives its phonons a mean width of 38.0% of their frequencies, counting none as over 100%, which is too wide for the method, whose limit is 8%. That width may be the method's error, since the crystal has stiff bonds, with phonons up to 1327 cm⁻¹, and where such bonds swing, as in a molecular ion, this method can overstate four-phonon scattering. Without four-phonon scattering, whose calculated rates are unsure once they are so high, the mean width would be 7.7%. The fitted force constants give no imaginary phonon.", "The solution itself came to 0.98 W/(m K), as a mean over directions. That and the figures below may be far off, and count as no values. In our tests, crystals that were too anharmonic mostly came out at 0.4 to 0.9 times their measured conductivities, but CuI at 4 times. The force constants were fitted to the forces in 46 randomly displaced supercells, with Born charges found by perturbation theory with r²SCAN.", "By direction, the solution came to 1.04 W/(m K) in the plane of a and b, and 0.87 along c.", "The heat capacity is 2.74 MJ/(m³ K). In displacements as large as classical thermal motion's, the cubic forces are 21% of the harmonic ones. The strongest bonds set that figure, which says little of a loosely held atom. Over all the modes, most of which carry little heat, the phonons' widths are on average 38.0% of their frequencies, and would be 7.7% without four-phonon scattering. Four-phonon collisions make 60% of the scattering of those that carry the heat.", "Half of the heat is carried by phonons below 135 cm⁻¹, and nine tenths below 1037, in a spectrum that reaches 1327 and whose widest gap runs from 545 to 762. Half is carried by free paths of over 0.26 nm, in modes that hold 1.3% of the heat capacity. Half is carried by phonons that are faster than 1.8 km/s, and half by those that live longer than 0.14 ps. These medians follow whichever modes still carry the heat, so more scattering can raise them.", "By frequency, in steps of 200 cm⁻¹ from zero, the shares of the heat are 58, 10, 3, 0, 7 and 20%, with 1% above 1200. By branch, counted from the lowest at each wavevector, the first 6 carry 5, 25, 8, 1, 0 and 0%, and the other 90 together 61%.", "These are the 8 modes with the largest shares of the heat on this mesh of 175 wavevectors, each with its number of equivalent wavevectors, its frequency, speed and lifetime, and their joint share: branch 2 at q = (1/5, 0, 0), ×6, 20 cm⁻¹, 2.2 km/s, 2.5 ps, 16.6%; branch 3 at q = (1/5, 0, 0), ×6, 22 cm⁻¹, 2.3 km/s, 0.57 ps, 4.3%; branch 2 at q = (1/5, 1/5, 0), ×6, 32 cm⁻¹, 1.9 km/s, 0.73 ps, 2.7%; branch 90 at q = (1/5, 0, 1/7), ×12, 1038 cm⁻¹, 6.7 km/s, 0.05 ps, 2.5%; branch 89 at q = (2/5, 1/5, 1/7), ×12, 1017 cm⁻¹, 4.0 km/s, 0.12 ps, 2.1%; branch 2 at q = (2/5, 0, 0), ×6, 36 cm⁻¹, 1.5 km/s, 0.94 ps, 2.0%; branch 2 at q = (1/5, 0, 1/7), ×12, 21 cm⁻¹, 1.8 km/s, 0.26 ps, 1.9%; branch 1 at q = (1/5, 0, 0), ×6, 10 cm⁻¹, 1.1 km/s, 1.1 ps, 1.8%. The modes nearest Γ also stand for the longer waves that the mesh misses, so their shares, and those of the lowest frequencies, depend on the mesh. The four-phonon rates are sampled at random, so the lifetime and share of a mode that is scattered mostly that way can be far off.", "It would be 20% higher without four-phonon scattering, the same with one isotope of each element, and the same by relaxation times. Tunnelling between modes gives 96% of it, or 0.94 W/(m K), which is left out of the shares of the heat above. In grains of 100 nm, whose walls scatter every phonon, it is 0.98 W/(m K), or 100% as much. That includes 0.94 W/(m K) of tunnelling, which was calculated again with the walls' scattering added to the modes' widths. Of the heat in those grains, tunnelling aside, half is carried below 139 cm⁻¹ and nine tenths below 1037, and the lowest three branches carry 36%. With tunnelling, the conductivity within such a grain is 1.04 W/(m K) along a, 1.04 along b and 0.87 along c. Tunnelling isn't calculated again for the mean values without four-phonon scattering and with one isotope of each element, but is held at 0.94 W/(m K).", "By the fitted force constants, the lowest optical mode at Γ is 57 cm⁻¹, moving the atoms mostly perpendicular to c, with 91% of its kinetic energy on F (51% on F2 and 31% on F1); and the lowest mode of the waves that double the cell, at M, is 18 cm⁻¹, moving the atoms mostly perpendicular to c, with 57% of its kinetic energy on F (28% on F3 and 18% on F2) and 36% on La. Under 40 cm⁻¹ the fit can be off by tens of cm⁻¹, and can hide a weak instability. A mode can be low because its atoms are heavy, so these shares needn't show which atom is held most loosely.", "At 600 K its phonons are strongly damped. Heat then also shifts their frequencies, which is left out, and can change the value by a third or more. The widths and the four-phonon share may be too high, and the conductivity too low, since the crystal has stiff bonds, with phonons up to 1327 cm⁻¹, and where such bonds swing, as in a molecular ion, this method can overstate four-phonon scattering.", "In its harmonic spectrum, by frozen waves, a mode at Γ or on the zone's boundary is too soft, beside the calculation's noise, to be sure of its frequency or that it's real."]}, "run_times": {"this_property": ["Drawing of randomly displaced supercells: 2 s on 4 vCPUs (AMD EPYC).", "r²SCAN single point, 50 runs: from 10 s (96 atoms, 4 k-points) to 31 s (160 atoms, 6 k-points) on 16 vCPUs (AMD EPYC), summing to 16 min.", "r²SCAN DFPT permittivity and Born charges with their ground state (32 atoms, 36 k-points, further k-points of its own for the field's response): 19 s on 16 vCPUs (AMD EPYC).", "phono3py and FourPhonon, phonon Boltzmann transport with three-phonon scattering and randomly sampled four-phonon processes, after a fit of force constants to given forces (32 atoms, 175 three-phonon q-points): 3.8 min on 16 vCPUs (AMD EPYC).", "Together these used 5.3 vCPU-hours."]}}